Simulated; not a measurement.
{"formula": "FeHfF6", "space_group": "Immm", "property": "vacancy", "of": {"defect": "Fe vacancy", "charge": 0}, "method": {"name": "r²SCAN+U (U = 2.5 eV on Fe) supercell, relaxed in a fixed cell", "program": "dft", "known_error": ""}, "notes": ["It is in an antiferromagnetic supercell of 64 atoms that repeats every 11.3 Å.", "With a U, the energy of elemental Fe has a shift that is fitted to measured formation enthalpies.", "In the compound the chemical potential of Fe is at most its element's, and wherever it is lower, the vacancy costs less by as much.", "Only the neutral defect was calculated, though in a crystal with a gap a charged one may cost less.", "The values leave out spin–orbit coupling.", "The remaining notes are on the crystal's structure and ground state.", "In our tests on five chlorides and bromides, the gap in r²SCAN with a U was up to 1.5 eV too narrow. We have tested no fluoride, whose gap may be several eV too narrow.", "r²SCAN+U can choose the wrong magnetic order, or give one to a crystal that really has none.", "With a U, an order of the d orbitals can distort a crystal far more than it really does."], "structure": {"cell": {"a": 5.663, "b": 5.811, "c": 8.167}, "sites": [["Fe", "2a", 0, 0, 0], ["Hf", "2c", 0.5, 0.5, 0], ["F", "4i", 0, 0, 0.2558], ["F", "8n", 0.2501, 0.2562, 0]], "relaxed_in": "r²SCAN+U (U = 2.5 eV on Fe)", "starting_structure": "a calculated one from the Materials Cloud three-dimensional crystals database, as copied in the data set Massive Atomic Diversity"}, "values": {"formation_energy_with_its_atom_put_in_its_element_eV": 3.68, "element_as": "Fe's fitted energy", "change_of_net_moment_muB": null}, "ground_state": {"method": "r²SCAN+U", "program": "dft", "energy_above_hull_meV_per_atom": 17, "magnetic_order": "antiferromagnetic"}, "notes_on_the_results": {"notes": ["Relaxing moves the nearest atoms: 6 F by 0.14 Å outwards on average.", "It has a net moment of 4.94 μB. This cell's electrons don't divide between the spins in whole numbers, as a lone defect's would, so its moment is unsure. The crystal's gap in r²SCAN+U is 3.31 eV, and the vacancy leaves 2.0 empty states in it, about 1.1 eV above the valence band, and 12.0 empty states in it, about 2.7 eV above the valence band (from 2.3 to 2.9 eV in this cell), and 4.0 holes in the valence band or near it. Electrons or holes crowd the band of so small a cell, and an estimate of that, 0.38 eV, has been taken off the energy. Even so, the vacancy's energy can lie 0.5 eV from a lone one's.", "If Fe's charge in the crystal is +2, as was assumed, its vacancy leaves two holes. A U can hold them on single atoms, so relaxations were started with them on chosen atoms, and with none chosen. In the lowest, they go partly to 1 Fe at 8.1 Å from the empty site. The moment within that atom's sphere is 4.1 μB, against 3.5 in the crystal. Of the three starts, two ended in that state. The start on 1 Fe at 5.7 Å and 1 Fe at 8.1 Å ended with them partly on 1 Fe at 8.1 Å, 0.06 eV higher. No start put a lone hole on a single anion. Other placements may be lower.", "The vacancy is set against the supercell relaxed without it, which lies 0.03 eV under the undistorted crystal. A learned potential (PET-OMat) gave DFT its first guess. It also pushed the atoms around this vacancy to look for other minima, and the lowest that it reached in that way led DFT to the same energy as another starting structure. Four further starting structures for DFT had a new bond between two of the vacancy's anions, or one anion moved into the empty site. Those gave no clearly lower form.", "The remaining notes are on the crystal's structure and ground state.", "The crystal's relaxation began in space group Fm-3m with 8 atoms in the primitive cell, and didn't keep that symmetry."]}, "run_times": {"this_property": ["The learned potential PET-OMat, relaxations of a supercell with a vacancy (63 atoms, 1 defect position): 53 s on 16 vCPUs (Intel Xeon).", "r²SCAN+U relaxation in a fixed cell, 19 runs (8 k-points, spin-polarised): from 1.9 min (63 atoms, 9 steps) to 19 min (63 atoms, 28 steps) on 16 vCPUs (AMD EPYC), summing to 2.1 h.", "r²SCAN+U single point (16 atoms, 32 k-points, spin-polarised): 17 s on 4 vCPUs (AMD EPYC).", "r²SCAN+U single point, 3 runs (spin-polarised): from 12 s (16 atoms, 64 k-points) to 66 s (64 atoms, 16 k-points) on 16 vCPUs (AMD EPYC), summing to 2.1 min.", "Together these used 34 vCPU-hours.", "Its runs, timed or not, include those on the perfect crystal, but not any shared ones behind its element's energy."]}}